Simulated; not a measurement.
{"formula": "In4As3P", "space_group": "Pmm2", "property": "point defect", "of": {"defect": "Cr on In's site", "site": ["In", "1b", 0, 0.5, 0.0151]}, "method": {"name": "r²SCAN+rVV10 supercell at one k-point, searched from several starting structures in PBEsol, corrected for its size, and set against HSE06's band edges", "program": "VASP 6.6.1, with our DFT code for the band edges and the permittivity, and pydefect 0.10.1 for the correction", "known_error": "Twenty-nine levels of Ti to Cu, nearly all in tetrahedral semiconductors, were 0.2 eV from measured ones on average, but both in gaps of over 3.5 eV were 0.8 too high; formation energies were 0.5 eV off for Schottky and Frenkel pairs, nearly all in halides, and a like calculation of neutral oxygen vacancies was 0.8 eV off."}, "notes": ["Where Cr has a partly filled d or f shell, its levels are less sure, since r²SCAN misplaces such a shell."], "caution": "Some of these results are doubtful; see the notes after them.", "values": {"host_band_gap_eV": 0.64, "stable_charges": [1, 0], "transition_levels": [{"charges": "+1/0", "above_valence_band_eV": 0.06, "below_conduction_band_eV": 0.57}], "formation_energy_with_fermi_level_at_valence_band_top_eV": {"+1": 1.78, "0": 1.84, "-1": 2.5, "-2": 3.81}, "formation_energy_with_fermi_level_in_mid_gap_eV": 1.84, "growth_for_these_energies": {"favours_the_defect": "most", "chemical_potentials_from_elements_at_0_K_eV": {"Cr": -0.46, "In": 0.0}, "in_equilibrium_with": ["solid InAs from the Materials Project", "solid CrP from the Materials Project"]}, "unpaired_electrons": {"+1": 2, "0": 3}}, "structure": {"cell": {"a": 4.264, "b": 8.531, "c": 6.032}, "sites": [["In", "1a", 0, 0, 0], ["In", "1b", 0, 0.5, 0.0151], ["In", "2h", 0.5, 0.2559, 0.4998], ["As", "1c", 0.5, 0, 0.2544], ["As", "2g", 0, 0.2536, 0.7538], ["P", "1d", 0.5, 0.5, 0.2532]], "relaxed_in": "r²SCAN+rVV10", "starting_structure": "a calculated one from the Materials Project"}, "ground_state": {"method": "r²SCAN+rVV10", "program": "our DFT code", "energy_above_hull_meV_per_atom": 2, "magnetic_order": "none"}, "notes_on_the_results": {"notes": ["Charges from +3 to −3 were calculated, in a supercell of 48 atoms whose images lie 10.4 Å apart. There, at one mean-value k-point, away from Γ, VASP relaxed 39 defect structures with PBEsol, and then, with r²SCAN+rVV10, the best at each charge that the defect held. A relaxation stops, often at its first step in the second functional, once it is predicted to gain under 4 meV more in the first or 8 meV in the second, and that gain is counted. One that runs out of steps may have up to 50 meV left. The size correction (after Kumagai and Oba) uses a static permittivity of 13.7 to 14.4 by axis, from our DFT code's perturbation theory with r²SCAN. That functional gives this crystal a direct gap of only 0.36 eV, so the permittivity is a rough one, from a coarse k-mesh that avoids the points of high symmetry. Of three sites it is on the one that is lowest at a charge of +3, by 0.09 and 0.13 eV in PBEsol. Its other charges were started only there, and on another site its levels may differ.", "Aligned by the mean electrostatic potential, HSE06's valence-band top lies 0.16 eV below r²SCAN+rVV10's, and its conduction-band bottom 0.15 eV above r²SCAN+rVV10's, whose gap is 0.33 eV with the supercell's settings. Unless it is said below, a deep level stays put while those edges move, so its depth changes by that edge's shift.", "No negative state was found to be stable in the gap (though the crossing (0/−1) lies only 0.02 eV inside the conduction band).", "At a charge of +1, with two unpaired electrons and 81% of the atoms' spin on one Cr, it has 2 P at 2.34 Å and 2 As at 2.43 Å, where In had 2 P at 2.57 Å and 2 As at 2.63 Å. At a charge of 0, with three unpaired electrons and 87% of the atoms' spin on one Cr, it has 2 P at 2.37 Å and 2 As at 2.48 Å, where In had 2 P at 2.57 Å and 2 As at 2.63 Å.", "These energies put the crystal 2 meV per atom above its competing phases of other formulas, which is within the functional's error, so it is taken as level with them, which narrows the chemical potentials' range or fixes them.", "With the Fermi level at the valence-band top, the formation energy is 3.89 eV at a charge of +3 and 7.39 eV at −3. By these runs those charges are never stable, and in a larger cell the defect may not keep them.", "The level (+1/0) lies inside r²SCAN's own valence band, and would leave the gap if it moved with that edge to HSE06's. The level (+1/0) lies so near the valence-band top that the charge +1 may not be stable. Only the nearest neighbours are listed, so longer bonds may be left out.", "The remaining notes are on the crystal's structure and ground state.", "In r²SCAN+rVV10, a gap as narrow as this crystal's is often half the real one, or less."]}, "run_times": {"this_property": ["Our DFT code, r²SCAN single point, 2 runs (8 atoms): 10 s (54 k-points) and 20 s (180 k-points) on 4 vCPUs (AMD EPYC).", "Our DFT code, r²SCAN single point with band energies (8 atoms, 108 k-points, bands at 135 k-points): 10 s on 16 vCPUs (AMD EPYC).", "Our DFT code, r²SCAN single point with band energies, 3 runs (8 atoms, 108 k-points): from 10 s (bands at 4 k-points) to 14 s (bands at 17 k-points) on 4 vCPUs (AMD EPYC), summing to 35 s.", "Our DFT code, HSE06 single point with band energies (8 atoms, 108 k-points, bands at 3 k-points): 2.3 min on 16 vCPUs (AMD EPYC).", "Our DFT code, r²SCAN DFPT permittivity and Born charges with their ground state (8 atoms, 54 k-points): 87 s on 16 vCPUs (AMD EPYC).", "Our DFT code, r²SCAN DFPT Γ-point phonons with their ground state (8 atoms, 54 k-points): 7.7 min on 16 vCPUs (AMD EPYC).", "pydefect, finite-size charge corrections, 41 runs: 2 to 4 s each on 4 vCPUs, summing to 1.7 min.", "Its runs, timed or not, include those on the perfect crystal, and any on an element, but not those behind its hull of competing phases."]}}